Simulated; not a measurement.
{"formula": "YPdPt2Si2", "space_group": "P-3m1", "property": "Bader charges", "method": {"name": "r²SCAN, with Bader's analysis of the density", "program": "our DFT code", "known_error": "In our tests on over 100 crystals, our DFT code's and VASP's mean charges of an element differed by 0.01 e in the median, and by about 0.3 e at most, in perchlorates, where our DFT code's match a calculation with all the electrons."}, "notes": ["A Bader charge is not an oxidation state: in a salt it's usually smaller, and in an alloy it also counts how the atoms share the space.", "Our own script averages the atoms' charges, and gives any maximum of the density on a bond between two like atoms of a non-metal or metalloid to those atoms.", "Electrons between the atoms, as in an electride, count as an atom's unless the density has a maximum there.", "The values leave out spin–orbit coupling."], "values": {"mean_charges_e": {"Y": 1.88, "Pd": -0.2, "Pt": -1.79, "Si": 0.95}, "mean_basin_volumes_Å3": {"Y": 14.8, "Pd": 14.9, "Pt": 24.0, "Si": 11.8}}, "structure": {"cell": {"a": 4.156, "c": 6.78}, "sites": [["Y", "1a", 0, 0, 0], ["Pd", "1b", 0, 0, 0.5], ["Pt", "2d", "1/3", "2/3", 0.289], ["Si", "2d", "1/3", "2/3", 0.6849]], "relaxed_in": "r²SCAN", "starting_structure": "a calculated one from the Alexandria database"}, "ground_state": {"method": "r²SCAN", "program": "our DFT code", "energy_above_hull_meV_per_atom": 40, "magnetic_order": "none"}, "run_times": {"this_property": ["Our DFT code, r²SCAN single point with Bader charges (6 atoms, 1,125 k-points): 16 s on 4 vCPUs (AMD EPYC)."]}}